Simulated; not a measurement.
{"formula": "PdAu3", "space_group": "Pm-3m", "property": "relaxed structure and ground state", "method": {"name": "LDA", "program": "dft", "in_general": "The crystal is relaxed with density functional theory in a plane-wave PAW code, using LDA, the local density approximation, with spin. DFT starts from a learned potential's guess (PET-MAD or PET-OMat) where that lies near the starting structure, and from the starting structure too where the guess goes far. A few collinear magnetic orders are tried wherever a moment survives, and the relaxation keeps the starting symmetry unless such an order lowers it. All this is at 0 K, for perfectly ordered crystals, without zero-point energy, spin–orbit coupling, a Hubbard U or long-range dispersion forces.", "caveats": ["Its PAW files were made for PBE, and in tests two programs' LDA formation energies typically differed by 0.01 eV per atom, and by 0.02 in oxides.", "It usually exists as a random alloy. This is an ordered model of it, of the Cu₃Au type."]}, "values": {"volume_Å3_per_atom": 15.89, "density_g_per_cm3": 18.21, "formation_energy_eV_per_atom": -0.078, "band_gap_eV": 0.0, "magnetic_order": "none"}, "structure": {"cell": {"a": 3.991}, "sites": [["Pd", "1a", 0, 0, 0], ["Au", "3c", 0, 0.5, 0.5]], "relaxed_in": "LDA", "starting_structure": "a calculated one from the Materials Project", "before_relaxation": {"space_group": "Pm-3m", "cell": {"a": 4.071}, "sites": [["Pd", "1a", 0, 0, 0], ["Au", "3c", 0, 0.5, 0.5]]}}, "notes_on_the_results": {"notes": ["Relaxed PdAu₃: space group Pm-3m, 4 atoms in the primitive cell, 15.89 Å³ per atom, 18.21 g/cm³", "Neighbours: Pd has 12 Au at 2.82 Å [cuboctahedron]. Au has 4 Pd at 2.82 Å and 8 Au at 2.82 Å [cuboctahedron]. The shortest Pd–Pd distance is 3.99 Å.", "Formation energy: −0.078 eV per atom, from fcc Pd (space group Fm-3m) and fcc Au (space group Fm-3m).", "Magnetism: no moments. No lower state came from starting with parallel spins.", "Band gap (LDA): none, so it is a metal. The density of states at the Fermi level, averaged over about 0.1 eV, is 0.34 per eV per atom."]}, "run_times": {"this_calculation": ["The learned potential PET-MAD, first guess at the structure, which DFT may not use (4 atoms): 17 s on 4 vCPUs (AMD EPYC).", "LDA single point, 4 runs (4 atoms): from 2 s (500 k-points, light settings) to 3 s (500 k-points, spin-polarised, light settings) on 4 vCPUs (AMD EPYC), summing to 11 s.", "LDA relaxation, 2 runs (4 atoms, 5 steps): 3 s (9×9×9 k-mesh) and 10 s (3,456 k-points) on 4 vCPUs.", "LDA single point with band energies (4 atoms, 686 k-points, bands at 140 k-points): 7 s on 4 vCPUs (Intel Xeon).", "Together these used 3.2 vCPU-minutes."]}}